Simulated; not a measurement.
{"formula": "LaCoIn", "space_group": "C2/m", "property": "altermagnetism and spin splitting", "method": {"name": "r²SCAN", "program": "dft", "known_error": "Its classing of a given order agreed with a second analysis for all 137 antiferromagnets in our tests, so it is as sure as the calculated order and structure."}, "notes": ["The remaining notes are on the crystal's structure and ground state.", "r²SCAN puts the magnetic metals Cr, Fe and Co too low in energy beside many of their compounds, so one that has been made can seem unstable, most of all where that element is among its competing phases.", "r²SCAN can give a metal moments that are too large, or that the real one lacks, and can choose the wrong order."], "values": {"is_altermagnet": false, "largest_spin_moment_within_a_sphere_μB": 0.82}, "structure": {"cell": {"a": 11.979, "b": 4.566, "c": 5.059, "beta": 101.81}, "sites": [["La", "4i", 0.1324, 0, 0.3103], ["Co", "4i", 0.2037, 0, 0.9071], ["In", "4i", 0.4159, 0, 0.2056]], "relaxed_in": "r²SCAN", "starting_structure": "a calculated one from the Alexandria database"}, "ground_state": {"method": "r²SCAN", "program": "dft", "energy_above_hull_meV_per_atom": 111, "magnetic_order": "antiferromagnetic"}, "notes_on_the_results": {"notes": ["In the calculated order, spins are parallel out to 4.57 Å, and opposed in all of the Co–Co pairs at 5.03 Å and in all at 5.06 Å. The real crystal's pattern can be another.", "It isn't an altermagnet, since a translation takes one spin's atoms to the other's, which makes the two spins' bands the same at every k-point. None of the orders that were searched is one."]}}